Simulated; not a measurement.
{"formula": "BaSc2Bi2S", "space_group": "P4/mmm", "property": "band gap", "method": {"name": "HSE06, without phonons or spin–orbit coupling, but for the values that name the coupling", "program": "dft", "known_error": "In our tests HSE06 closed several narrow gaps, of up to 0.3 eV, and an optical one of 0.75 eV. A zero can also be false where the real crystal has a lower symmetry."}, "notes": ["The calculation keeps the crystal's symmetry, so it could miss a gap that needs orbitals or charges to order, or atoms to pair."], "structure": {"cell": {"a": 4.905, "c": 7.188}, "sites": [["Ba", "1a", 0, 0, 0], ["Sc", "2e", 0, 0.5, 0.5], ["Bi", "2h", 0.5, 0.5, 0.233], ["S", "1b", 0, 0, 0.5]], "relaxed_in": "r²SCAN+rVV10", "starting_structure": "a calculated one from the Alexandria database"}, "values": {"band_gap_eV": 0.0, "band_gap_with_spin_orbit_eV": 0.0}, "ground_state": {"method": "r²SCAN+rVV10", "program": "dft", "energy_above_hull_meV_per_atom": 7, "band_gap_eV": 0.0, "band_gap_with_spin_orbit_eV": 0.0, "magnetic_order": "none"}, "notes_on_the_results": {"notes": ["When HSE06 is made self-consistent with spin–orbit coupling, there is still no gap."]}, "run_times": {"this_property": ["HSE06 single point with band energies (6 atoms, 108 k-points, bands at 8 k-points): 94 s on 16 vCPUs (AMD EPYC).", "r²SCAN+SOC single point with band energies (6 atoms, 150 k-points, with a search for the band edges over many further k-points): 17 s on 16 vCPUs (AMD EPYC).", "HSE06+SOC single point with band energies (6 atoms, 108 k-points, bands at 5 k-points): 7.8 min on 16 vCPUs (AMD EPYC).", "r²SCAN single point, 2 runs (6 atoms): 6 s (64 k-points) and 13 s (490 k-points) on 4 vCPUs (AMD EPYC).", "r²SCAN single point with band energies (6 atoms, 256 k-points, bands at 144 k-points): 13 s on 4 vCPUs (AMD EPYC).", "Together these used 2.6 vCPU-hours."]}}